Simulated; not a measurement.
{"subject": "Diffusion of one Rh adatom on hydroxylated α-Al₂O₃(0001), with 15.3 bridging OH per nm²", "series": ["Adatoms on hydroxylated α-Al₂O₃(0001), with 15.3 bridging OH per nm², in which the adatom changes"], "substrate": "The cell has Al₄₉H₂₁O₈₄ and one adatom, in 12.58 × 12.58 Å at 120°, and is 23.0 Å high. The slab was cut from the bulk crystal, with 4 Al–O₃–Al layers, of which the lowest is held. Each outer Al was replaced by three H. Its back is bare. Its lattice constants are r²SCAN+rVV10's. Its hydroxyls are in one of three equivalent ordered patterns, so any difference between directions belongs to that pattern, and not to the threefold crystal. The clean slab was relaxed in each semilocal method, also from one random shake, which found nothing lower by over 0.02 eV.", "method": {"r²SCAN+rVV10": "Plane-wave PAW in the DFT code, with a cutoff of 570 eV (the middle of a smooth one), 2 × 2 k-points centred on Γ, Gaussian smearing of 0.01 eV extrapolated to zero, and a dipole correction. Spin is collinear, with a free moment. Each site and saddle is converged to 0.03 eV/Å on DFT's own forces, and each saddle's DFT curvature along its path is negative or nearly zero, unless a doubt says otherwise. Forces had an SCF tolerance of 1e-6 eV an atom, which is looser than the default. Each energy had the default, and the program's search for lower electronic states.", "rev-vdW-DF2": "Converged in the same way in the same cell, with a cutoff of 510 eV. Its points began at r²SCAN+rVV10's, and it had no search of its own for other sites or paths.", "PBEsol": "Converged in the same way in the same cell, with a cutoff of 510 eV. Its points began at r²SCAN+rVV10's, and it had no search of its own for other sites or paths.", "HSE06+D3(BJ)": "Single points on r²SCAN+rVV10's structures, at 510 eV, with the search for lower electronic states. D3 has its published weights, under which its coefficients can jump along a path, so the barriers are HSE06's without it. Only each route's highest saddle was repeated.", "search": "The learned potential PET-MAD-S v1.6.0, corrected to this case's 274 r²SCAN+rVV10 points, proposed the structures. From 16 unlike places it found 60 sites and traced 60 paths between sites. Exchange with the surface's atoms isn't covered. Every energy here is DFT's, but which sites a saddle joins, and the stability of each point in other directions, rest on that corrected potential. Two uncorrected potentials also relaxed starts on and between the surface's caps. DFT tried 4 proposals of theirs, which gave a site under the lowest until then. Routes that stop at a minimum beneath the surface weren't sought.", "left_out": "The energies have no zero-point or thermal part, and no spin–orbit coupling. The cell is neutral, and the surface has no defects but those named."}, "known_errors": ["Against 87 measured barriers on flat faces, mostly of metals, r²SCAN+rVV10's median error is 26% (0.08 eV), more often too high than too low, which misses our mark of 20%. Between cases that share an adatom or a substrate and differ by over 0.1 eV, it has the right order in 169 of 186 pairs, with a mean error of 47% of the mean difference. The measurements have errors too, and those of different laboratories sometimes differ severalfold. Only 9 of them aren't on metals (Ge(001), Si(001), TiO2(110), graphene), and there the median error is 31% (0.09 eV), or 26% in PBEsol.", "Against 26 measured adsorption energies of metal atoms, nearly all on metals, r²SCAN+rVV10's median error is 26% (0.53 eV; always guessing the measured median gives 15%), and it binds too strongly in 21. That misses our mark of 10%.", "A harder search from other starts, begun on another potential, was made for 19 random cases of this sort (4 slower ones, on the less symmetric faces above all, had not ended, and may do worse). It changed 1 of 18 barriers by over 0.03 eV (+0.12 eV), and 3 more had a value in only one of the searches. Rearranged structures are only met by chance, and it met one over 0.1 eV below the usual search's lowest in 4 of those cases. In one its lowest site was 0.1 eV (3%) lower.", "Thicker or wider slabs of this sort weren't tried with an adatom."], "meanings": "An adsorption energy is from the clean slab and the free atom, and is negative where the atom binds. A barrier for hopping is the highest saddle on the lowest route that was found from the adatom's lowest site to a copy of it, less that site's energy. A structure counts as rearranged, and not as a site, if an atom of the slab has left its place, or if the adatom lies over 2 Å below where it would touch the slab from above (by covalent radii). Hydrogen isn't counted in that height, and at a site the hydrogens may have turned, and one may have left its atom, by up to 4.2 Å.", "doubts": ["Some of these results are doubtful; see the notes after them."], "energies_eV": {"adsorption energy at the search's lowest site, which is only metastable": {"r²SCAN+rVV10": -1.127, "rev-vdW-DF2": -1.363, "PBEsol": -1.586, "HSE06+D3(BJ)": -1.059}, "adsorption energy in a structure with a surface bond to H opened": {"r²SCAN+rVV10": -1.545, "rev-vdW-DF2": -1.463, "PBEsol": -1.705}}, "not_found": ["r²SCAN+rVV10 has no barrier for hopping in the easiest direction, as its search ended with no route whose site and highest saddle it had both matched to converged ones."], "agreement_between_methods": ["The adsorption energy spans 0.527 eV among these 4 methods, or 41% of their mean size.", "The adsorption energy in a structure with a surface bond to H opened spans 0.242 eV among these 3 methods, or 15% of their mean size.", "They agree on the sign of each energy that more than one of them gives."], "sites_and_saddles_in_r²SCAN+rVV10": {"lowest site": {"nearest_neighbours_A": "1 H at 2.16, 1 O at 2.20, 1 O at 2.35, 1 H at 2.53, 1 H at 2.74, 1 H at 2.79, 1 O at 2.98, 1 O at 3.12, 1 Al at 3.25", "height_over_the_clean_slab's_outermost_atom_A": 1.02, "most_displaced_atom_of_the_slab_but_any_H_that_keeps_its_bond": "O, by 0.12 Å", "adatom's_Bader_charge_e": -0.02, "adatom's_Hirshfeld_moment_muB": 1.05, "cell's_moment_muB": 1.0, "highest_filled_and_lowest_empty_level_at_the_sampled_k_points_from_the_vacuum_eV": {"r²SCAN+rVV10": [-3.2, -2.07], "HSE06+D3(BJ)": [-3.33, -1.69]}, "atoms_around_the_adatom_A": "Rh 0.00 0.00 0.00; H -0.37 1.86 -1.04; O 1.13 0.17 -1.89; O -1.39 -0.24 -1.88; H -1.05 -1.14 -1.99; H 1.87 0.81 -1.84; H 0.55 -2.55 -1.00; O -0.56 2.18 -1.95; O 0.30 -2.44 -1.93; Al -0.28 0.74 -3.15; Al 1.52 -1.37 -2.81; H -1.73 -2.60 -1.61; H 3.14 -1.59 -1.01; H 2.28 2.98 -1.01; H -2.60 2.30 -1.85; O 2.14 2.79 -1.94; H -3.71 -1.20 -1.02; O 3.03 -1.85 -1.93; Al -2.97 0.17 -2.76; O 0.13 -0.89 -4.03"}, "structure with a surface bond to H opened": {"found": "Apart from the search, by a relaxation that began with the atom inside such a bond. Here one O–H bond has gone from 0.96 to 3.37 Å, with that H 1.62 Å from the adatom. Any other method relaxed this structure.", "nearest_neighbours_A": "1 H at 1.62, 1 O at 2.01, 1 O at 2.29, 1 O at 2.32", "height_over_the_clean_slab's_outermost_atom_A": 0.68, "most_displaced_atom_of_the_slab_but_any_H_that_keeps_its_bond": "H, by 2.50 Å, with its neighbours 1 Rh at 1.62 Å", "adatom's_Hirshfeld_moment_muB": 2.36, "atoms_around_the_adatom_A": "Rh 0.00 0.00 0.00; H 0.32 0.60 1.47; O -1.08 0.57 -1.59; O 0.81 -1.62 -1.40; O 1.45 0.97 -1.53; H -1.47 -1.45 -1.53; H 1.39 -2.12 -0.80; H -0.02 2.72 -0.68; H 2.17 1.62 -1.40; Al 0.03 1.52 -2.76; Al 1.89 -0.54 -2.47; O -0.20 3.01 -1.57; O -2.17 -2.13 -1.53; H -3.40 -0.37 -0.70; Al -2.62 1.00 -2.40; H 3.57 -0.75 -0.68; O 0.49 -0.09 -3.67; H -0.06 -3.79 -0.68; O 3.41 -1.01 -1.59; O -3.78 -0.12 -1.54; H -2.29 3.14 -1.50"}}, "clean_surface": {"band_edges_on_a_Γ_centred_3x3_mesh_from_the_vacuum_eV": {"r²SCAN+rVV10": [-5.57, -0.57], "HSE06+D3(BJ)": [-6.32, -0.63]}, "the_same_at_the_k_points_of_the_adatom's_runs,_which_can_miss_the_edges": {"r²SCAN+rVV10": [-5.57, -0.57], "HSE06+D3(BJ)": [-6.32, -0.63]}}, "free_atom": {"moment_muB": {"r²SCAN+rVV10": 3.0, "rev-vdW-DF2": 3.0, "PBEsol": 3.0, "HSE06+D3(BJ)": 3.0}}, "notes_on_the_results": {"doubts": ["The search's lowest site opens no bond of the surface's caps. A separate start, with the atom inside one of the surface's bonds to H, ended with one O–H bond open, 0.42 eV lower in r²SCAN+rVV10. So any barriers are those of a metastable adatom, and the barrier to that reaction wasn't calculated.", "The search in r²SCAN+rVV10 stopped at its limit of paths or time, with rival routes untraced, so a barrier may be too high."]}, "run_times": ["r²SCAN+rVV10 relaxation of a clean slab (154 atoms): 145 s on 16 vCPUs (AMD EPYC).", "search for sites and paths on the learned potential PET-MAD-S v1.6.0 (155 atoms): 757 s on 16 vCPUs (AMD EPYC).", "r²SCAN+rVV10 single points that steer the search in the DFT code, 34 runs (155 atoms): 264 to 2,108 s each on 16 vCPUs (AMD EPYC, AMD EPYC 9755, Intel Xeon, Intel Xeon 6975P-C).", "search for sites and paths on the learned potential PET-MAD-S v1.6.0, corrected to the DFT points so far, 7 runs (155 atoms): 13,005 to 23,315 s each on 16 vCPUs (AMD EPYC, Intel Xeon).", "r²SCAN+rVV10 points that settle a minimum, and its search for lower states, in the DFT code (155 atoms): 1,731 s on 16 vCPUs (Intel Xeon).", "r²SCAN+rVV10 points that settle a saddle, and its search for lower states, in the DFT code, 5 runs (155 atoms): 780 to 3,636 s each on 16 vCPUs (AMD EPYC, Intel Xeon).", "r²SCAN+rVV10 single points that steer the search in the DFT code, 34 runs (155 atoms): 15 to 55 s each on one H100.", "r²SCAN+rVV10 points that settle a minimum, and its search for lower states, in the DFT code, 8 runs (155 atoms): 57 to 126 s each on one H100.", "r²SCAN+rVV10 points that settle a saddle, and its search for lower states, in the DFT code, 12 runs (155 atoms): 55 to 203 s each on one H100.", "search for sites between the caps, on the learned potential PET-MAD-S v1.6.0 (155 atoms): 233 s on 16 vCPUs (AMD EPYC).", "search for sites between the caps, on the learned potential PET-OMat-S v1.0.0 (155 atoms): 325 s on 16 vCPUs (AMD EPYC).", "r²SCAN+rVV10 single point of a clean slab, with the search for lower states, in the DFT code (154 atoms): 167 s on 16 vCPUs (AMD EPYC).", "r²SCAN+rVV10 states of a free atom in the DFT code (1 atoms): 56 s on 8 vCPUs (AMD EPYC).", "r²SCAN+rVV10 single point of a clean slab, for its band edges, in the DFT code (154 atoms): 8 s on one H200.", "rev-vdW-DF2 relaxation of a clean slab, 2 runs (154 atoms): 82 to 162 s each on 16 vCPUs (AMD EPYC, Intel Xeon).", "rev-vdW-DF2 points that settle a minimum, and its search for lower states, in the DFT code, 2 runs (155 atoms): 52 to 82 s each on one H100.", "PBEsol relaxation of a clean slab, 2 runs (154 atoms): 75 to 232 s each on 16 vCPUs (Intel Xeon).", "PBEsol points that settle a minimum, and its search for lower states, in the DFT code, 2 runs (155 atoms): 60 to 84 s each on one H100.", "rev-vdW-DF2 single point of a clean slab, with the search for lower states, in the DFT code (154 atoms): 185 s on 16 vCPUs (Intel Xeon).", "rev-vdW-DF2 states of a free atom in the DFT code (1 atoms): 38 s on 8 vCPUs (AMD EPYC).", "PBEsol single point of a clean slab, with the search for lower states, in the DFT code (154 atoms): 157 s on 16 vCPUs (Intel Xeon).", "PBEsol states of a free atom in the DFT code (1 atoms): 18 s on 8 vCPUs (AMD EPYC).", "HSE06+D3(BJ) single point of a clean slab, with the search for lower states, in the DFT code (154 atoms): 50 s on one H100.", "HSE06+D3(BJ) states of a free atom in the DFT code (1 atoms): 57 s on 8 vCPUs (AMD EPYC).", "HSE06+D3(BJ) single point of a clean slab, for its band edges, in the DFT code (154 atoms): 14 s on one H100.", "HSE06+D3(BJ) single points, with the search for lower states, in the DFT code (155 atoms): 64 s on one H100."]}